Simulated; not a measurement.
{"formula": "AgScP2S6", "space_group": "P-31c", "property": "point defect", "of": {"defect": "Br on S's site"}, "method": {"name": "HSE06 supercell at one k-point, with the atoms held where r²SCAN+rVV10 left them after a search in PBEsol, and corrected for its size", "program": "VASP 6.6.1, with our DFT code for the band gap and the permittivities, and pydefect 0.10.1 for the correction", "known_error": "Twenty donors' levels were 0.13 eV from measured ones on average, but the eight deeper than 0.1 eV were 0.3 off and the worst 1.2."}, "notes": ["Charges from +1 to −1 were calculated, in a supercell of 60 atoms whose images lie 10.7 Å apart. There, at one mean-value k-point, away from Γ, VASP relaxed nine defect structures with PBEsol, and then, with r²SCAN+rVV10, the best at each charge that the defect held. A relaxation stops, often at its first step in the second functional, once it is predicted to gain under 4 meV more in the first or 8 meV in the second, and that gain is counted. One that runs out of steps may have up to 50 meV left. The size correction (after Kumagai and Oba) uses a static permittivity of 5.4 to 12.4 by axis.", "Only the nearest neighbours are listed, so longer bonds may be left out.", "The remaining notes are on the crystal's structure and ground state.", "r²SCAN+rVV10 puts Cu's and Ag's filled d levels too high, so such a compound's gap is typically 0.6 to 1.1 eV too narrow, and can close."], "caution": "Some of these results are doubtful; see the notes after them.", "values": {"host_band_gap_eV": 2.96, "stable_charges": [1, -1], "further_charges_may_be_stable": true, "transition_levels": [{"charges": "+1/-1", "above_valence_band_eV": 1.63, "below_conduction_band_eV": 1.33}]}, "structure": {"cell": {"a": 6.163, "c": 12.914}, "sites": [["Ag", "2c", "1/3", "2/3", 0.25], ["Sc", "2a", 0, 0, 0.25], ["P", "4f", "1/3", "2/3", 0.6644], ["S", "12i", 0.0303, 0.3383, 0.6209]], "relaxed_in": "r²SCAN+rVV10", "starting_structure": "a measured one from the Crystallography Open Database"}, "ground_state": {"method": "r²SCAN+rVV10", "program": "our DFT code", "energy_above_hull_meV_per_atom": 0, "magnetic_order": "none"}, "notes_on_the_results": {"notes": ["VASP then ran HSE06 on three of the defect's structures and on the perfect cell, with the atoms held. Those are the states that were stable in r²SCAN or might become so, and the hybrid hasn't tested any other charge. The valence-band top is the perfect cell's highest level, moved by r²SCAN's step from its k-point to the true top, and the gap of 3.0 eV is HSE06's by our DFT code.", "As the Fermi level rises through the gap, the defect's charge goes from +1 to −1. (+1/−1) lies 1.63 eV above the valence-band top and 1.33 eV below the conduction-band bottom. It takes more than one electron at once, but there the charge 0 lies 0.03 eV higher, so near that a negative U isn't shown.", "Counting from the valence-band top, the study from r²SCAN+rVV10's energies, in the same gap, has (+1/−1) at 1.57 eV.", "At a charge of +1, it has 1 P at 2.31 Å and 1 Sc at 2.80 Å, where S had 1 P at 2.03 Å and 1 Sc at 2.60 Å. At a charge of −1, it has 1 Sc at 2.52 Å and 1 Ag at 2.92 Å, where S had 1 P at 2.03 Å, 1 Sc at 2.60 Å and 1 Ag at 2.78 Å (of which 1 P is now 3.45 Å away), and one P atom has moved 1.2 Å away from the defect's site.", "HSE06 often makes so wide a gap too narrow, by a few tenths of an eV or, in the widest, by over 2 eV, so levels may lie further from one edge or both than is given, and one just inside the true gap may be missed."]}, "run_times": {"this_property": ["Our DFT code, r²SCAN single point, 2 runs (20 atoms): 9 s (32 k-points) and 14 s (108 k-points) on 4 vCPUs (AMD EPYC).", "Our DFT code, r²SCAN single point with band energies, 3 runs (20 atoms, 32 k-points): from 7 s (bands at 31 k-points) to 9 s (bands at 26 k-points) on 16 vCPUs (AMD EPYC), summing to 24 s.", "Our DFT code, r²SCAN single point with band energies (20 atoms, 75 k-points, bands at 4 k-points): 10 s on 4 vCPUs (AMD EPYC).", "Our DFT code, HSE06 single point with band energies (20 atoms, 32 k-points, bands at 4 k-points): 1.7 min on 16 vCPUs (AMD EPYC).", "Our DFT code, r²SCAN DFPT Γ-point phonons, permittivity and Born charges with their ground state (20 atoms, 48 k-points, further k-points of its own for the field's response): 64 s on 16 vCPUs (AMD EPYC).", "pydefect, finite-size charge corrections, 10 runs: 2 to 4 s each on 4 vCPUs (AMD EPYC), summing to 25 s.", "Its runs, timed or not, include those on the perfect crystal, and the semilocal search for the defect's structures."]}}